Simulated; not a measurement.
{"material": "amorphous Ge₃₄As₂₉Se₃₇", "nominal_atomic_percent": {"As": 29.0, "Ge": 34.0, "Se": 37.0}, "how_its_cells_were_made": "A learned potential (a NEP) cooled 6 melts of about 100 atoms (starting temperature 1200 K) at 0.7 K/ps, under 0.3 GPa, and another, PET-MAD, annealed them. VASP, in r²SCAN+rVV10 without spin, then relaxed each glass's atoms and volume at 0 K. The melts were cooled under a load, which was chosen to bring six trial glasses near their measured densities. So fast a quench leaves more disorder than a real glass has, and the composition may really crystallise or unmix.", "cell": "Number 3 of 6. One cell's values scatter about the glass's.", "atoms_in_the_cell": {"As": 28, "Ge": 33, "Se": 36}, "structure": {"method": "A learned potential's quench, last relaxed in r²SCAN+rVV10 by our DFT code.", "cubic_cell_side_angstrom": 13.627, "positions_angstrom": {"As": [[5.73, 5.3, 3.76], [4.61, 8.11, 12.31], [6.85, 9.15, 1.81], [13.52, 3.67, 8.89], [5.62, 12.66, 3.85], [1.16, 1.51, 3.82], [5.93, 1.5, 9.02], [0.19, 4.12, 5.23], [11.35, 10.58, 10.02], [8.61, 3.05, 3.49], [2.91, 5.84, 9.93], [13.03, 7.32, 7.76], [6.57, 3.21, 4.92], [3.3, 8.2, 6.64], [11.7, 12.33, 2.08], [6.21, 10.23, 4.17], [1.68, 13.18, 1.3], [1.4, 1.97, 1.44], [7.62, 13.06, 2.46], [5.22, 1.25, 12.45], [12.08, 7.0, 0.97], [11.9, 2.84, 6.12], [2.69, 4.21, 11.69], [10.77, 10.09, 2.54], [11.17, 13.19, 4.31], [3.47, 4.79, 4.66], [7.85, 4.17, 6.81], [11.08, 9.13, 0.21]], "Ge": [[8.35, 9.24, 9.56], [5.43, 12.7, 8.98], [4.13, 10.01, 10.78], [6.8, 9.31, 12.74], [2.29, 6.45, 3.31], [12.39, 1.62, 3.98], [5.11, 3.69, 12.11], [8.63, 10.89, 1.69], [0.67, 11.22, 2.82], [2.86, 10.86, 12.77], [7.75, 5.93, 0.25], [0.76, 7.31, 0.11], [4.59, 5.95, 6.69], [1.22, 7.15, 11.21], [2.48, 1.11, 8.22], [0.46, 11.59, 7.12], [1.16, 9.09, 7.71], [10.14, 13.51, 0.47], [12.77, 2.23, 0.43], [12.73, 6.31, 5.46], [4.67, 9.42, 8.3], [3.87, 9.52, 4.54], [11.41, 9.2, 7.91], [9.0, 0.65, 4.13], [11.21, 5.56, 12.81], [1.25, 9.72, 0.75], [10.78, 13.3, 7.77], [9.9, 4.11, 5.34], [5.17, 6.6, 10.53], [8.11, 1.92, 7.75], [13.12, 5.96, 9.85], [4.13, 13.06, 1.88], [8.13, 1.49, 0.84]], "Se": [[6.32, 7.69, 8.71], [10.48, 6.36, 4.7], [4.43, 2.01, 7.19], [6.12, 11.56, 10.91], [9.32, 4.21, 13.43], [12.99, 4.02, 12.45], [0.47, 7.83, 4.17], [5.51, 5.06, 0.46], [1.79, 5.41, 1.22], [3.03, 12.68, 9.26], [3.65, 8.23, 2.55], [7.56, 1.07, 12.1], [1.28, 9.31, 10.17], [9.07, 11.6, 13.07], [4.98, 1.62, 1.21], [4.81, 11.28, 0.52], [10.87, 6.29, 10.55], [12.81, 12.34, 9.29], [1.94, 13.02, 12.53], [1.47, 4.48, 7.26], [0.56, 0.87, 6.99], [9.28, 8.23, 7.57], [12.06, 10.49, 6.04], [9.99, 1.71, 9.13], [8.27, 7.19, 2.26], [5.91, 11.13, 7.19], [6.39, 7.0, 5.31], [11.45, 2.99, 2.24], [11.8, 0.67, 12.55], [6.5, 4.62, 10.44], [12.93, 10.44, 13.08], [9.36, 11.73, 9.25], [2.47, 11.43, 4.56], [1.58, 2.42, 10.27], [8.06, 0.03, 6.25], [8.27, 7.45, 12.17]]}}, "density": {"method": "The volume that VASP's r²SCAN+rVV10 gave after the learned potential's quench.", "known_error": "It was about 4% under the measured density in 32 chalcogenide glasses and films.", "g_per_cm3": 4.82}, "thermal_conductivity": {"method": "Calculated by the harmonic theory of Allen and Feldman, in r²SCAN+rVV10 without spin, by our plane-wave PAW DFT code. That relaxed the cell's atoms again at its volume, to 0.003 eV/Å, and found its force constants by perturbation theory, at 300 eV and Γ. They were interpolated to 4×4×4 wavevectors. The long-ranged forces of the Born charges are left out in this cell, where the filled and empty levels at that k-point, which may be a defect's, lie within 0.5 eV, and the levels there are smeared by 0.05 eV. A mode's diffusivity sums its couplings to the others by the heat flux, and we gave that sum's delta function a Gaussian's standard deviation of 0.45 meV, which is four spacings of the lower half of the modes. The modes have Bose–Einstein statistics, and the structure is frozen at every temperature. Anharmonicity, the long free paths of sound waves, any electrons' heat and a film's interfaces are left out.", "known_error": "It usually reads low, and it failed its check on changes. For about 35 chalcogenide glasses and films at room temperature, it gave a median of about 0.75 of the measured value, and 0.6 to 1.15 for eight in ten. Most bulk selenides read about 0.7, as did Ge₂Sb₂Te₅, the best-measured film, while one laboratory's films and two Te-rich glasses mostly read high. It followed the changes among bulk Ge–Ga–Se glasses, but among like tellurides it did worse than assuming none. Other temperatures are unchecked, and many such glasses soften or crystallise below 600 K.", "at_300_k_w_per_m_k": 0.2, "along_x_y_and_z_at_300_k_w_per_m_k": [0.223, 0.206, 0.171], "by_temperature_w_per_m_k": {"100 K": 0.176, "150 K": 0.189, "200 K": 0.195, "250 K": 0.198, "300 K": 0.2, "400 K": 0.202, "500 K": 0.202, "600 K": 0.203}}, "run_times": ["r²SCAN+rVV10 relaxation, perturbation theory and Allen–Feldman sums in our DFT code (97 atoms): 714 s on 16 vCPUs (AMD EPYC)."]}